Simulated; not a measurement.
{"what": "Modifying a surface, as before an etch: added F, on bare CoSi₂(111), ending in a Si–Co–Si trilayer", "coverage": "18 F atoms in the cell, which is 16.4 per nm², or 2 for each (1×1) cell of the unreconstructed face", "series": "The coverage changes, through 1, 4, 9, 14, 18 and 27 in the cell.", "method": "Plane-wave PAW DFT in our DFT code, with a smooth cutoff centred on 570 eV, a shifted 3×3 mesh, a dipole correction, and Gaussian smearing of 0.2 eV, extrapolated to zero. Slabs and gases were relaxed in r²SCAN+rVV10. RPBE and rev-vdW-DF2 are single points on the r²SCAN+rVV10 structures and lattice, and of those only rev-vdW-DF2 has dispersion. The cell keeps the untreated lattice, so a modified layer can be strained. Energies have no zero-point, thermal or spin–orbit terms, and none is a barrier. Each slab's energy had a search for lower electronic states, spin-polarised ones included. Each gas is the lowest of a few shapes, in each functional's own lowest spin, which needn't be the measured ground state.", "starting_surface": "Co₂₇Si₅₄, over 109.8 Å². The slab was cut from the bulk crystal, with 3 Si–Co–Si trilayers. The lowest is held at the bulk's places.", "search": "Basin hopping with short anneals, on the learned potentials PET-MAD-XS and PET-MAD-S (1.6), which have no spin, tried 23,527 structures, with the added atoms on the surface, in its bonds and beneath it. From the lowest, 400 more were tried on another learned potential. In at least one round the lowest there didn't count, as part of its layer had come off or stood too high. The lowest structures with other added elements were also tried here, first on a learned potential. The surface's own atoms could move, but none was added or lost. A structure didn't count if a molecule had come off, if two like added atoms had bonded, if one lay among the held atoms, or if it stood over 6 Å above the starting top. DFT calculated 20 of them and relaxed 8, with PET-MAD-S choosing the optimiser's steps. DFT ranked them without spin, apart from the few that had a search for lower states, and then tried 6 of the others again with spin. The lowest in this cell needn't be the real surface's form, nor one that it can reach.", "known_errors": "This surface's values haven't been checked against measurements. On elemental metals, r²SCAN+rVV10 overbound 14 measured adatoms by a mean 12% of their bonds (0.41 eV), and RPBE erred by 5%. Against nine measured enthalpies of reactions among main-group gases, the bare electronic energies were off by a mean 2% (0.16 eV) in r²SCAN+rVV10, 8% in RPBE, 5% in rev-vdW-DF2 and 2% in HSE06. Against four of tungsten's fluorides, which also lack spin–orbit coupling, r²SCAN+rVV10 overbound by a mean 7% (0.9 eV). Removal energies haven't been checked against measurements, and aren't etch rates. They can jump by several eV between coverages, with how well the hole heals. Of about 1,600 whose remaining atoms another calculation also reached, a fifth were over 10% lower with the rest in its lowest known form. RPBE's removal energies can be far below the others'. In one test each on Si, TiN and HfO₂, relaxing the slabs in RPBE at its own volume raised them by 1, 5 and 19% (up to 0.65 eV), which closed under a fifth of that difference. A second search, twice as hard and from another seed, ended over 0.05 eV a cell above or below the first in 3 of 78 plain overlayers, and in 33 of 76 rebuilt layers. Those 33 differed by a median 3% of the mean reaction energy (0.04 eV), and four by over 10%. On the same structures and one k-point, VASP differed from our DFT code by a mean 0.7% in both 173 reaction energies (0.01 eV) and 100 removal energies (0.03 eV). Lower structures can still have been missed. A rebuilt layer's shift of levels depends on the structure that its search ended in, which all the methods share. In 76 such layers a second search moved it by a mean 22% (0.24 eV) in r²SCAN+rVV10, and by up to 2 eV, with a change of sign. It moved 78 plain overlayers' shifts by a mean 4%, and seven of those by 0.05 to 0.5 eV. ", "doubts": ["Some of these results are doubtful; see the notes after them."], "lowest_structure_in_r²SCAN+rVV10": "Back bonds broken in the cell: 16. Added atoms that lie beneath a neighbour: 0. Atoms other than H, N, O, S and halogens that lie over 1.2 Å from the starting places that they best match: 3 Co (up to 2.7 Å) and 6 Si (up to 2.3 Å; 1 lifted by over 1.5 Å, and at most 1.6). With so many moved, another matching of the atoms could give far fewer broken and new bonds. New bonds among the surface's own atoms: 12 Co–Si.", "reaction_energies_eV (negative is downhill)": [{"reaction": "1/2 F₂(g) → F(surface)", "mean_from_the_starting_surface": {"r²SCAN+rVV10": -4.19, "RPBE": -3.63, "rev-vdW-DF2": -3.92}, "methods_on_its_sign": "they agree", "mean_from_14_to_18_in_the_cell": {"r²SCAN+rVV10": -3.87, "RPBE": -3.3, "rev-vdW-DF2": -3.63}}, {"reaction": "F(g) → F(surface)", "mean_from_the_starting_surface": {"r²SCAN+rVV10": -5.06, "RPBE": -4.61, "rev-vdW-DF2": -5.1}, "methods_on_its_sign": "they agree"}, {"reaction": "HF(g) → F(surface) + 1/2 H₂(g)", "mean_from_the_starting_surface": {"r²SCAN+rVV10": -1.38, "RPBE": -0.93, "rev-vdW-DF2": -1.21}, "methods_on_its_sign": "they agree"}], "taking_off_an_atom": {"about": "The energy to take one atom of the surface into the gas, alone or with ligands from within 5 Å. PET-MAD-S ranked up to 12 unlike atoms that have enough within that reach, mostly with only their own and the nearest others, and DFT relaxed what the easiest of those left behind. That had no further search, so each value is an upper bound on its reaction's energy in this cell. A lone atom was taken from a modified site. Bonds and moves are net changes, since a like atom can drop into the hole. Only these products were tried.", "from_this_surface": [{"leaves_as": "Co(g)", "its_unpaired_electrons_in_r²SCAN+rVV10": 3, "energy_eV": {"r²SCAN+rVV10": 5.03, "RPBE": 4.16, "rev-vdW-DF2": 5.31}, "methods_on_the_sign": "they agree", "bonds_cut": {"Co–Si": 4, "Co–F": 2}, "atoms_tried": 1, "largest_move_of_the_rest_Å": 1.46}, {"leaves_as": "CoF₃(g)", "its_unpaired_electrons_in_r²SCAN+rVV10": 4, "energy_eV": {"r²SCAN+rVV10": 6.66, "RPBE": 4.5, "rev-vdW-DF2": 6.58}, "methods_on_the_sign": "they agree", "bonds_cut": {"Si–F": 3, "Co–Si": 4, "Co–F": 1}, "net_bonds_gained_by_the_rest": {"Co–Si": 1, "Si–Si": 2, "Si–F": -1}, "its_ligands": "It had 2 of its 3 ligands, but by the net change it left 1 of those behind, and took 2 from other atoms.", "atoms_tried": 6, "largest_move_of_the_rest_Å": 1.53}, {"leaves_as": "SiF₄(g)", "its_unpaired_electrons_in_r²SCAN+rVV10": 0, "energy_eV": {"r²SCAN+rVV10": 0.95, "RPBE": -0.55, "rev-vdW-DF2": 0.65}, "methods_on_the_sign": "they disagree, though the two with dispersion agree", "bonds_cut": {"Co–Si": 1, "Si–F": 2}, "net_bonds_gained_by_the_rest": {"Co–Si": 1, "Si–Si": 2}, "its_ligands": "It had 3 of its 4 ligands, and took 1 from other atoms.", "atoms_tried": 12, "largest_move_of_the_rest_Å": 1.55, "doubts": ["Some of these results are doubtful; see the notes after them."], "notes_on_the_results": {"doubts": ["It's magnetic in r²SCAN+rVV10 (1.3 μB over all atoms) but hardly or not at all in RPBE, so that may be r²SCAN's known excess of magnetism."]}}], "from_the_starting_surface": [{"leaves_as": "Co(g)", "its_unpaired_electrons_in_r²SCAN+rVV10": 3, "energy_eV": {"r²SCAN+rVV10": 6.18, "RPBE": 5.77, "rev-vdW-DF2": 6.63}, "methods_on_the_sign": "they agree", "bonds_cut": {"Co–Si": 7}, "atoms_tried": 1, "largest_move_of_the_rest_Å": 0.15}]}, "the_modified_layer": {"about": "All in r²SCAN+rVV10, as means over each group. For the surface's own atoms, two numbers are the values before and after the modification. Bonds are judged by distance. A back bond joins two of the starting surface's atoms, other than H and terminal groups, and counts as broken once it's 25% longer or another atom has gone into it. ICOHP (more negative for a stronger covalent bond, and not a bond energy) and the bond order ICOBI come from our DFT code's own, still provisional projection, and compare only between bonds of the same elements. Bader's charges are left out where their basins are in doubt. Löwdin's depend on the projection, and show only trends.", "added_atoms": [{"atoms": "14 F, bonded to 1 Si", "height_over_those_Å": 0.87, "Bader_charge_e": -0.86, "Löwdin_charge_e": -0.45, "F–Si": {"length_Å": 1.585, "ICOHP_eV": -8.6, "ICOBI": 0.66}}, {"atoms": "2 F, bonded to 2 Si", "height_over_those_Å": 0.46, "Bader_charge_e": -0.91, "Löwdin_charge_e": -0.4, "F–Si": {"length_Å": 1.792, "range_Å": [1.73, 1.86], "ICOHP_eV": -5.25, "ICOBI": 0.39}}, {"atoms": "2 F, bonded to 1 Co and 1 Si", "height_over_those_Å": 0.57, "Bader_charge_e": -0.87, "Löwdin_charge_e": -0.47, "F–Si": {"length_Å": 1.638, "ICOHP_eV": -7.64, "ICOBI": 0.56}, "F–Co": {"length_Å": 2.134, "ICOHP_eV": -1.09, "ICOBI": 0.1}}], "lowest_and_highest_added_atom_over_the_starting_top_Å": [-0.11, 2.76], "mean_distance_to_the_nearest_like_added_atom_Å": {"F": 2.49}, "the_surface's_atoms": [{"atoms": "1 Co, bonded to 2 F of the added atoms", "rise_Å": 0.03, "Bader_charge_e": [-1.03, -0.36], "change_of_Löwdin_charge_e": 0.21, "size_of_the_Hirshfeld_moment_μB": [0, 0.51], "back_bonds_an_atom": {"before": 7.0, "kept": 4.0, "broken": 3.0}, "kept_back_bonds": {"to": "Si", "length_Å": [2.292, 2.27], "ICOHP_eV": [-1.95, -2.34], "ICOBI": [0.329, 0.468]}}, {"atoms": "2 Si, bonded to 1 F of the added atoms", "rise_Å": 0.05, "Bader_charge_e": [0.41, 1.34], "change_of_Löwdin_charge_e": 0.63, "back_bonds_an_atom": {"before": 3.0, "kept": 2.5, "broken": 0.5}, "kept_back_bonds": {"to": "Co", "length_Å": [2.265, 2.252], "ICOHP_eV": [-2.43, -2.4], "ICOBI": [0.438, 0.416]}}, {"atoms": "5 Si, bonded to 3 F of the added atoms", "rise_Å": 1.34, "Bader_charge_e": [0.44, 2.38], "change_of_Löwdin_charge_e": 1.4, "back_bonds_an_atom": {"before": 3.2, "kept": 1.0, "broken": 2.2}, "kept_back_bonds": {"to": "Co", "length_Å": [2.271, 2.187], "ICOHP_eV": [-2.3, -3.58], "ICOBI": [0.406, 0.577]}}, {"atoms": "1 lifted Si, bonded to 3 F of the added atoms", "rise_Å": 1.6, "Bader_charge_e": [0.41, 2.55], "change_of_Löwdin_charge_e": 1.55, "back_bonds_an_atom": {"before": 3.0, "kept": 1.0, "broken": 2.0}, "kept_back_bonds": {"to": "Co", "length_Å": [2.265, 2.258], "ICOHP_eV": [-2.43, -3.14], "ICOBI": [0.438, 0.511]}}], "broken_back_bonds_in_the_cell": 16, "the_cell's_net_and_summed_absolute_moments_μB": {"after": [0.4, 0.8]}}, "levels_eV": {"work_function_before_and_after": {"r²SCAN+rVV10": [5.33, 6.57], "RPBE": [5.05, 6.29], "rev-vdW-DF2": [5.3, 6.59]}, "its_change": {"r²SCAN+rVV10": 1.23, "RPBE": 1.24, "rev-vdW-DF2": 1.29}}, "other_structures": {"others_that_r²SCAN+rVV10_relaxed_to_within_0.01_to_0.2_eV_a_cell": 3}, "structure": {"about": "Relaxed in r²SCAN+rVV10, in Cartesian Å, and without its 36 deepest atoms.", "cell": [[11.259, 0.0, 0.0], [-5.629, 9.75, 0.0], [0.0, 0.0, 27.0]], "added": ["F 5.95 3.07 12.35", "F -1.60 9.66 12.34", "F -4.78 9.24 12.15", "F 7.38 5.23 12.11", "F 10.16 1.06 11.98", "F 4.12 5.17 11.95", "F -2.21 7.06 11.93", "F 2.11 6.63 11.89", "F 1.14 1.86 11.29", "F 6.08 0.88 11.26", "F 3.66 2.33 11.18", "F 0.09 8.22 11.13", "F 8.01 2.46 11.06", "F 2.84 9.10 10.88", "F -1.75 4.84 10.78", "F 2.05 4.42 10.74", "F 0.21 5.95 9.85", "F -0.14 3.51 9.48"], "others": ["Si 0.18 0.59 11.19", "Si -3.10 6.10 11.05", "Si 3.01 5.74 10.96", "Si -0.88 9.44 10.95", "Si 6.43 2.59 10.94", "Si 3.77 8.61 9.68", "Si 3.77 2.17 9.58", "Si -3.75 8.70 9.49", "Si 5.60 5.40 9.48", "Si -0.89 4.94 9.29", "Co 5.59 9.70 9.04", "Co -3.72 6.50 9.02", "Co 3.75 6.50 9.00", "Co -1.81 9.72 8.97", "Co 1.91 3.25 8.96", "Co 5.71 3.22 8.95", "Si 5.64 1.08 8.19", "Si 9.38 0.94 8.18", "Si -1.88 7.62 8.18", "Si 7.50 4.32 8.17", "Si 1.86 1.11 8.17", "Si 1.99 7.64 8.16", "Si 3.75 4.31 8.14", "Si 5.64 7.56 8.14", "Co -1.89 5.41 7.47", "Co 7.57 2.16 7.37", "Co 0.03 8.62 7.37", "Si 1.98 9.69 6.70", "Si 1.87 3.25 6.68", "Si 0.00 0.01 6.67", "Si 3.74 6.49 6.65", "Si 3.68 0.04 6.64", "Si 7.43 6.54 6.63", "Si 5.57 3.28 6.62", "Si 0.03 6.45 6.55", "Si -1.81 3.25 6.54", "Co -0.01 4.35 5.91", "Co 5.69 1.05 5.90", "Co -1.86 7.56 5.89", "Co 7.54 4.33 5.89", "Co 9.37 1.10 5.88", "Co 1.85 7.58 5.88", "Co 1.87 1.09 5.84", "Co 3.74 4.33 5.83", "Co 5.62 7.59 5.83"]}, "notes_on_the_results": {"doubts": ["It's magnetic in r²SCAN+rVV10 (0.8 μB over all atoms) but hardly or not at all in RPBE, so that may be r²SCAN's known excess of magnetism."]}, "run_times": ["r²SCAN+rVV10 relaxation of the starting surface in our DFT code, with other functionals' single points (81 atoms): 1,165 s on 16 vCPUs (AMD EPYC).", "r²SCAN+rVV10 relaxations of a gas in our DFT code, with other functionals' single points, 7 runs (1 to 5 atoms): 29 to 3,435 s each on 8 vCPUs (AMD EPYC, Intel Xeon).", "relaxations with the treatment undone, on the learned potential PET-MAD-S (1.6): 20 s on 32 vCPUs (Intel Xeon 6975P-C).", "r²SCAN+rVV10 relaxations of the surfaces that products leave behind, in our DFT code, with other functionals' single points, 2 runs (80 to 94 atoms): 651 to 6,010 s each on 32 vCPUs (Intel Xeon).", "basin hopping on the learned potentials PET-MAD-XS and PET-MAD-S (1.6), 2 runs (99 atoms): 2,786 to 4,316 s each on 16 vCPUs (AMD EPYC).", "random changes to structures, with no calculation, 2 runs: 6 to 7 s each on 4 vCPUs (AMD EPYC).", "relaxations with a learned potential, and not DFT, 3 runs (99 atoms): 2 to 36 s each on one shared H100.", "r²SCAN+rVV10 relaxations of a coverage's candidates in our DFT code, with other functionals' single points, 2 runs (99 atoms): 2,172 to 3,531 s each on 32 vCPUs (AMD EPYC, Intel Xeon)."]}